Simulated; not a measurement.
{"material": "amorphous SiO₂/largely crystalline HfO₂ with an oxide layer of 75% B and 25% Ga", "family": "dipole layers between amorphous silica and largely crystalline hafnia", "design": {"dopant": "B", "codopant": "Ga", "share": 25}, "added_cations_1e14_per_cm2": {"B": 5.44, "Ga": 1.81}, "method": "Learned potentials made this structure. NEP89 quenched the two films, and PET-MAD relaxed them, and then, with every mass set to 25 u, melted the middle of the stack at 5000 K, held it at 3200 K for 4.5 ps, cooled it to 1400 K in 9 ps and then to 100 K, and relaxed it. r²SCAN at 500 eV (PAW, Γ point, dipole correction) then relaxed it for up to 12 steps, towards 0.12 eV/Å. Atoms tagged 0 stayed where the potentials put them, and those tagged 2 moved as one body. The undoped stacks' and crystalline oxides' values were calculated beforehand in the DFT code, with the same PAW files. A threshold shift is the vacuum step of a blank, which is the same stack with a layer of HfO₂, less this stack's.", "check_against_measurements": "This method missed its check: for six elements, differences between mean shifts were 0.32 V off, where 0.25 was allowed and predicting no change gives 0.44. That supports a large change's direction, and not its size. The other quantities are unchecked. No measured shift was compared for B. No measured shift was compared for Ga.", "limits": "There is no silicon channel, gate metal or fixed charge, and the layer was put at the interface by hand. The potentials have no explicit long-range electrostatics. PET-MAD's energies favour large dipoles more than r²SCAN's do, so it probably exaggerates differences between layers. The slab's free faces can set its gap. The melt's height is fixed by an assumed volume for each oxide, which the added thickness mostly repeats.", "note": "This is one small glass. Its step scatters from glass to glass by 0.6 to 1.2 V, depending on the layer, so only the mean of many is a prediction. A state's shares are as the DFT code divides it among the atoms, and another division would give other shares.", "zero_of_the_shifts": "The blank only adds HfO₂ to HfO₂, which should shift nothing, yet its vacuum step lies 0.26 ± 0.05 V from that of the stack with no layer, for an unknown cause. So the zero of these shifts is unsure by about that much, and those from the blank were mostly more negative than the measured ones.", "threshold_shift_of_all_cells_V": {"mean": 0.026, "standard_error": 0.08, "cells": 128, "mean_from_the_stack_with_no_layer": 0.29}, "r2SCAN": {"vacuum_step_hafnia_less_silica_eV": -2.074, "slab_gap_eV": 3.616, "highest_filled_state_shares": {"O": 0.94, "Si": 0.01, "Hf": 0.0, "Ga": 0.03, "B": 0.02}, "lowest_empty_state_shares": {"O": 0.4, "Si": 0.0, "Hf": 0.6, "Ga": 0.0, "B": 0.0}, "threshold_shift_V": 0.515, "largest_force_left_eV_per_angstrom": 1.116, "dopants": {"B": {"effective_coordination_number": 2.95, "oxygen_bond_angstrom": 1.367, "share_of_its_oxygens_on_Si": 0.36, "share_of_its_oxygens_on_Hf": 0.21}, "Ga": {"effective_coordination_number": 4.35, "oxygen_bond_angstrom": 1.885, "share_of_its_oxygens_on_Si": 0.22, "share_of_its_oxygens_on_Hf": 0.67}}, "Si_O_Si_bridges": 43, "oxygens_on_one_Si": 10, "O_O_bonds": 0}, "structure_from_the_learned_potentials": {"cell_angstrom": [10.5, 10.5, 29.0], "elements": "O O Si O O O O Si Si O O Si O O O Si O O Si Si Si O O Si O O O Si O O Si Si O O O O O Si Si O O O Si Si O O Si O O Si O O O O O O O O O Si O Si Si O O O O Si Si O O Si O Hf O Hf O Hf Hf O O Hf Hf O O O O Hf O O O O O O O Hf O Hf O Hf O Hf O O Hf O O Hf O O O Hf O Hf O O O O O Hf O O O Hf O O O O Hf Hf O Hf Hf Hf O O O Hf O O O O O Hf O O O Ga O O O O B O B B O O Ga B B O B O", "tags": "01110100010100111001001000001100110001001010111011101010000110101111011111221112112122221122211211111212211122222222111112111212122112122221122211111111111111111111", "positions_angstrom": [[2.293, 9.936, 7.406], [7.78, 0.459, 10.231], [6.271, 7.486, 12.416], [3.466, 4.607, 11.287], [10.026, 10.475, 7.611], [1.044, 8.722, 11.977], [7.614, 9.796, 6.302], [3.198, 8.731, 6.811], [0.568, 2.601, 8.879], [7.702, 1.924, 17.413], [9.346, 1.275, 5.514], [7.723, 0.966, 16.054], [1.461, 1.271, 8.887], [9.196, 4.045, 5.645], [7.535, 1.908, 14.739], [6.66, 5.929, 9.983], [7.876, 7.671, 12.284], [6.15, 9.936, 8.458], [1.002, 10.329, 8.305], [7.324, 3.788, 11.983], [3.392, 6.002, 7.688], [3.493, 7.612, 7.964], [8.3, 4.953, 12.498], [0.441, 7.893, 6.011], [5.853, 1.203, 6.496], [0.282, 7.858, 7.653], [1.754, 5.787, 7.754], [6.083, 5.442, 6.953], [8.258, 6.258, 10.224], [5.036, 0.298, 10.643], [0.398, 6.431, 8.463], [9.341, 2.633, 6.435], [6.527, 4.411, 10.665], [3.621, 2.386, 9.989], [2.081, 8.043, 5.739], [0.166, 2.857, 7.337], [4.703, 9.292, 6.33], [3.108, 3.908, 9.87], [6.062, 10.117, 6.841], [10.09, 9.16, 5.43], [4.173, 1.876, 12.478], [6.029, 2.026, 8.957], [2.864, 5.052, 12.738], [9.2, 10.286, 6.206], [0.838, 9.481, 9.651], [1.493, 3.771, 9.544], [0.982, 10.098, 11.141], [9.614, 5.577, 7.867], [10.172, 0.522, 11.481], [3.758, 1.208, 11.083], [9.708, 2.368, 9.708], [6.267, 6.156, 8.396], [6.153, 6.259, 13.485], [4.55, 5.86, 6.486], [6.508, 10.31, 16.095], [10.116, 6.56, 5.499], [7.469, 5.895, 6.18], [5.995, 3.833, 6.957], [8.076, 2.392, 7.414], [6.268, 0.552, 9.626], [5.688, 8.802, 13.156], [9.087, 5.544, 6.291], [8.98, 1.415, 10.798], [3.85, 4.76, 8.657], [2.39, 0.38, 11.337], [2.217, 6.478, 12.34], [5.78, 6.967, 10.927], [0.974, 7.155, 11.59], [6.465, 2.39, 7.439], [8.209, 2.456, 11.748], [0.752, 6.714, 10.01], [8.688, 6.362, 11.819], [6.46, 7.207, 19.038], [7.831, 0.67, 19.425], [4.446, 0.595, 21.561], [7.938, 1.857, 23.14], [0.687, 5.703, 15.646], [0.954, 6.162, 19.517], [2.706, 3.377, 18.312], [6.184, 3.008, 23.568], [0.955, 9.832, 18.076], [5.976, 8.824, 17.751], [9.685, 4.443, 22.037], [0.981, 4.924, 17.841], [4.446, 5.845, 21.555], [9.692, 0.566, 23.514], [0.935, 0.6, 21.556], [4.44, 7.104, 23.137], [2.707, 1.981, 19.756], [4.292, 4.83, 17.923], [9.694, 8.258, 23.567], [7.942, 8.573, 21.753], [4.443, 8.572, 21.748], [7.885, 9.55, 18.207], [9.159, 0.208, 16.044], [4.439, 1.857, 23.14], [6.103, 4.768, 19.846], [4.476, 6.16, 19.398], [9.718, 9.957, 19.935], [6.05, 3.56, 17.969], [4.285, 7.545, 17.924], [0.936, 1.858, 23.138], [9.746, 3.804, 16.107], [0.935, 3.324, 21.747], [0.938, 7.108, 23.133], [9.669, 7.2, 19.16], [4.364, 2.313, 17.848], [9.658, 3.423, 18.082], [6.195, 0.567, 23.511], [4.438, 3.319, 21.745], [2.688, 5.815, 23.499], [9.691, 9.695, 22.04], [7.934, 5.85, 21.556], [2.687, 4.438, 22.034], [7.936, 3.324, 21.749], [0.93, 5.848, 21.553], [2.631, 4.725, 19.882], [2.631, 7.299, 19.819], [6.04, 9.952, 19.862], [5.344, 5.822, 15.159], [6.098, 4.301, 16.08], [2.689, 8.255, 23.565], [2.717, 9.993, 19.945], [4.481, 0.889, 19.429], [7.939, 4.574, 18.097], [6.189, 5.815, 23.513], [9.821, 4.693, 19.86], [6.189, 8.257, 23.57], [2.69, 8.743, 18.36], [6.194, 9.69, 22.042], [7.946, 0.6, 21.558], [0.874, 0.843, 19.44], [7.973, 5.989, 19.476], [6.187, 4.442, 22.039], [5.202, 1.845, 14.586], [9.686, 3.009, 23.567], [2.689, 0.566, 23.507], [7.94, 7.105, 23.141], [2.688, 3.007, 23.565], [8.436, 9.009, 14.543], [9.487, 1.899, 19.426], [0.941, 8.575, 21.743], [9.685, 5.816, 23.509], [2.692, 9.691, 22.04], [1.87, 3.82, 13.178], [0.969, 2.358, 18.007], [3.762, 5.266, 14.077], [9.714, 8.899, 18.238], [2.889, 2.025, 14.465], [5.982, 7.688, 15.953], [10.187, 6.533, 12.281], [4.284, 10.028, 17.881], [6.392, 2.389, 14.173], [6.351, 3.355, 13.204], [2.076, 3.106, 14.335], [1.052, 6.029, 16.892], [6.25, 2.001, 19.504], [1.48, 3.475, 15.497], [6.651, 8.98, 14.705], [4.083, 1.895, 13.818], [0.393, 4.311, 15.67], [9.66, 8.405, 16.479], [9.124, 9.331, 15.663], [1.457, 7.156, 17.515]]}, "structure_after_r2SCAN": {"cell_angstrom": [10.5, 10.5, 29.0], "elements": "O O Si O O O O Si Si O O Si O O O Si O O Si Si Si O O Si O O O Si O O Si Si O O O O O Si Si O O O Si Si O O Si O O Si O O O O O O O O O Si O Si Si O O O O Si Si O O Si O Hf O Hf O Hf Hf O O Hf Hf O O O O Hf O O O O O O O Hf O Hf O Hf O Hf O O Hf O O Hf O O O Hf O Hf O O O O O Hf O O O Hf O O O O Hf Hf O Hf Hf Hf O O O Hf O O O O O Hf O O O Ga O O O O B O B B O O Ga B B O B O", "tags": "01110100010100111001001000001100110001001010111011101010000110101111011111221112112122221122211211111212211122222222111112111212122112122221122211111111111111111111", "positions_angstrom": [[2.293, 9.936, 7.406], [7.766, 0.486, 10.236], [5.966, 7.402, 12.414], [3.378, 4.64, 11.278], [10.026, 10.475, 7.611], [0.787, 8.769, 12.002], [7.614, 9.796, 6.302], [3.198, 8.731, 6.811], [0.568, 2.601, 8.879], [6.797, 1.986, 17.389], [9.346, 1.275, 5.514], [6.924, 1.041, 16.041], [1.461, 1.271, 8.887], [9.196, 4.045, 5.645], [6.902, 1.958, 14.712], [6.585, 5.915, 9.98], [7.581, 7.59, 12.449], [6.15, 9.936, 8.458], [1.002, 10.329, 8.305], [7.177, 3.77, 11.954], [3.392, 6.002, 7.688], [3.493, 7.612, 7.964], [8.054, 4.959, 12.626], [0.441, 7.893, 6.011], [5.853, 1.203, 6.496], [0.282, 7.858, 7.653], [1.754, 5.787, 7.754], [6.083, 5.442, 6.953], [8.146, 6.291, 10.325], [5.047, 0.357, 10.704], [0.398, 6.431, 8.463], [9.341, 2.633, 6.435], [6.474, 4.38, 10.591], [3.606, 2.392, 10.017], [2.081, 8.043, 5.739], [0.166, 2.857, 7.337], [4.703, 9.292, 6.33], [3.093, 3.91, 9.86], [6.062, 10.117, 6.841], [10.09, 9.16, 5.43], [3.815, 1.806, 12.542], [6.029, 2.026, 8.957], [2.556, 5.11, 12.594], [9.2, 10.286, 6.206], [0.767, 9.476, 9.636], [1.49, 3.776, 9.523], [0.893, 10.104, 11.117], [9.614, 5.577, 7.867], [10.151, 0.601, 11.48], [3.684, 1.176, 11.08], [9.694, 2.4, 9.704], [6.267, 6.156, 8.396], [5.716, 6.202, 13.498], [4.55, 5.86, 6.486], [5.68, 10.427, 15.998], [10.116, 6.56, 5.499], [7.469, 5.895, 6.18], [5.995, 3.833, 6.957], [8.076, 2.392, 7.414], [6.255, 0.56, 9.633], [5.219, 8.708, 13.003], [9.087, 5.544, 6.291], [8.942, 1.469, 10.797], [3.85, 4.76, 8.657], [2.368, 0.253, 11.234], [2.073, 6.59, 12.216], [5.62, 6.894, 10.89], [0.752, 7.214, 11.576], [6.465, 2.39, 7.439], [8.164, 2.504, 11.757], [0.601, 6.723, 10.02], [8.478, 6.361, 11.934], [5.566, 7.278, 18.943], [6.94, 0.783, 19.37], [3.526, 0.718, 21.503], [7.018, 1.98, 23.082], [0.128, 5.534, 15.522], [0.047, 6.249, 19.445], [1.812, 3.446, 18.332], [5.264, 3.131, 23.51], [0.042, 9.864, 18.027], [5.079, 8.913, 17.671], [8.764, 4.566, 21.979], [0.079, 4.936, 17.813], [3.525, 5.968, 21.497], [8.771, 0.69, 23.456], [0.014, 0.723, 21.498], [3.52, 7.228, 23.079], [1.801, 2.074, 19.762], [3.385, 4.884, 17.911], [8.774, 8.381, 23.509], [7.021, 8.696, 21.695], [3.523, 8.695, 21.69], [6.965, 9.627, 18.182], [8.359, 0.281, 16.186], [3.519, 1.98, 23.082], [5.194, 4.874, 19.803], [3.575, 6.26, 19.323], [8.807, 10.053, 19.875], [5.153, 3.646, 17.957], [3.403, 7.614, 17.82], [0.016, 1.981, 23.08], [8.903, 3.926, 16.066], [0.015, 3.447, 21.689], [0.017, 7.231, 23.075], [8.758, 7.287, 19.104], [3.464, 2.38, 17.824], [8.833, 3.531, 18.006], [5.274, 0.69, 23.453], [3.518, 3.442, 21.687], [1.767, 5.938, 23.441], [8.771, 9.818, 21.982], [7.014, 5.974, 21.498], [1.766, 4.561, 21.976], [7.015, 3.446, 21.691], [0.009, 5.971, 21.495], [1.713, 4.84, 19.849], [1.723, 7.406, 19.729], [5.128, 10.05, 19.811], [4.738, 5.942, 15.109], [5.394, 4.493, 16.152], [1.768, 8.378, 23.507], [1.812, 10.08, 19.858], [3.577, 0.96, 19.375], [7.077, 4.592, 18.134], [5.269, 5.938, 23.455], [8.946, 4.806, 19.824], [5.268, 8.38, 23.512], [1.796, 8.808, 18.254], [5.274, 9.813, 21.984], [7.026, 0.723, 21.5], [-0.016, 0.906, 19.367], [7.077, 6.068, 19.429], [5.267, 4.565, 21.981], [4.603, 2.326, 14.613], [8.766, 3.132, 23.509], [1.768, 0.689, 23.449], [7.02, 7.228, 23.083], [1.767, 3.13, 23.507], [7.708, 9.285, 14.477], [8.626, 1.989, 19.348], [0.02, 8.698, 21.685], [8.764, 5.939, 23.451], [1.771, 9.814, 21.982], [1.376, 4.012, 12.799], [0.134, 2.387, 17.904], [3.242, 5.231, 14.056], [8.788, 8.98, 18.192], [2.271, 2.338, 14.278], [5.223, 7.834, 15.874], [9.998, 6.568, 12.319], [3.39, 10.106, 17.812], [5.852, 2.551, 14.096], [6.009, 3.315, 12.985], [1.293, 3.208, 13.899], [0.257, 5.965, 16.799], [5.351, 2.093, 19.479], [0.197, 3.249, 14.698], [5.932, 9.107, 14.622], [3.538, 2.156, 13.791], [-0.479, 4.234, 15.378], [8.739, 8.43, 16.449], [8.334, 9.45, 15.664], [0.604, 7.137, 17.389]]}, "run_times": ["melt and quench of 2 cells with the learned potential PET-MAD, 64 runs (164 atoms): 2,203 to 5,410 s each on 4 vCPUs (AMD EPYC, Intel Xeon).", "r²SCAN relaxation, 128 runs (164 atoms): 99 to 746 s each on 16 vCPUs (AMD EPYC, Intel Xeon).", "HSE06 single point, 4 runs (164 atoms): 382 to 985 s each on 16 vCPUs (AMD EPYC, Intel Xeon)."]}